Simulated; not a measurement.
{"formula": "ScPt2Al4", "space_group": "Pnma", "property": "Bader charges", "method": {"name": "r²SCAN, with Bader's analysis of the density", "program": "our DFT code", "known_error": "In our tests on over 100 crystals, our DFT code's and VASP's mean charges of an element differed by 0.01 e in the median, and by about 0.3 e at most, in perchlorates, where our DFT code's match a calculation with all the electrons."}, "notes": ["Sites are numbered by element in the order of the structure's list, and are given only where an element's atoms differ by 0.05 e or more.", "A Bader charge is not an oxidation state: in a salt it's usually smaller, and in an alloy it also counts how the atoms share the space.", "Our own script averages the atoms' charges, and gives any maximum of the density on a bond between two like atoms of a non-metal or metalloid to those atoms.", "Electrons between the atoms, as in an electride, count as an atom's unless the density has a maximum there.", "The values leave out spin–orbit coupling."], "structure": {"cell": {"a": 16.756, "b": 4.171, "c": 6.669}, "sites": [["Sc", "4c", 0.1419, 0.25, 0.0249], ["Pt", "4c", 0.2162, 0.25, 0.5451], ["Pt", "4c", 0.4614, 0.25, 0.746], ["Al", "4c", 0.0671, 0.25, 0.4815], ["Al", "4c", 0.3063, 0.25, 0.2464], ["Al", "4c", 0.3145, 0.25, 0.8365], ["Al", "4c", 0.4659, 0.25, 0.3634]], "relaxed_in": "r²SCAN", "starting_structure": "a calculated one from the Alexandria database"}, "values": {"mean_charges_e": {"Sc": 1.53, "Pt": -4.02, "Al": 1.63}, "charges_of_unlike_sites_e": {"Pt1": -4.13, "Pt2": -3.91, "Al1": 1.94, "Al2": 1.36, "Al3": 1.89, "Al4": 1.31}, "mean_basin_volumes_Å3": {"Sc": 11.7, "Pt": 35.4, "Al": 8.5}}, "ground_state": {"method": "r²SCAN", "program": "our DFT code", "energy_above_hull_meV_per_atom": 40, "magnetic_order": "none"}, "run_times": {"this_property": ["Our DFT code, r²SCAN single point with Bader charges (28 atoms, 192 k-points): 41 s on 16 vCPUs (Intel Xeon)."]}}